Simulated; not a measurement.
{"formula": "La2Zn2Sn3", "space_group": "Cmcm", "property": "Bader charges", "method": {"name": "r²SCAN, with Bader's analysis of the density", "program": "our DFT code", "known_error": "In our tests on over 100 crystals, our DFT code's and VASP's mean charges of an element differed by 0.01 e in the median, and by about 0.3 e at most, in perchlorates, where our DFT code's match a calculation with all the electrons."}, "notes": ["Sites are numbered by element in the order of the structure's list, and are given only where an element's atoms differ by 0.05 e or more.", "A Bader charge is not an oxidation state: in a salt it's usually smaller, and in an alloy it also counts how the atoms share the space.", "Our own script averages the atoms' charges, and gives any maximum of the density on a bond between two like atoms of a non-metal or metalloid to those atoms.", "Electrons between the atoms, as in an electride, count as an atom's unless the density has a maximum there.", "The values leave out spin–orbit coupling."], "values": {"mean_charges_e": {"La": 1.39, "Zn": -0.16, "Sn": -0.82}, "charges_of_unlike_sites_e": {"Sn1": -0.63, "Sn2": -0.92}, "mean_basin_volumes_Å3": {"La": 24.6, "Zn": 18.6, "Sn": 31.8}}, "structure": {"cell": {"a": 4.702, "b": 21.54, "c": 7.18}, "sites": [["La", "4c", 0, 0.0348, 0.25], ["La", "4c", 0, 0.836, 0.25], ["Zn", "8f", 0, 0.3061, 0.5484], ["Sn", "4c", 0, 0.2119, 0.25], ["Sn", "8f", 0, 0.4277, 0.049]], "relaxed_in": "r²SCAN", "starting_structure": "a calculated one from the Alexandria database"}, "ground_state": {"method": "r²SCAN", "program": "our DFT code", "energy_above_hull_meV_per_atom": 66, "magnetic_order": "none"}, "run_times": {"this_property": ["Our DFT code, r²SCAN single point with Bader charges (14 atoms, 288 k-points): 28 s on 16 vCPUs (Intel Xeon)."]}}